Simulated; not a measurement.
{"material": "TiNi on β-Ga₂O₃(010)", "family": "contacts to zinc oxide and gallium oxide", "design": {"semiconductor": "beta-Ga2O3", "face": "(010)", "contact": "TiNi"}, "name": "TiNi on β-Ga₂O₃(010)", "semiconductor": "beta-Ga2O3", "semiconductor_face": "(010)", "contact": "TiNi", "contact_structure": "relaxed from COD 9010010", "contact_space_group": "P2_1/m", "spin": "none, so any magnetic order is left out", "terminating_element": null, "segregated_element": null, "method": "Periodic cells of alternating semiconductor and contact, each with two interfaces and its own orientation of the contact, which takes the strain. The learned potential PET-MAD chose each cell's endings and arrangement. The DFT code then relaxed all but the semiconductor's middle in r²SCAN (PAW, 480 eV). A barrier joins r²SCAN's Fermi level to the bulk's HSE06 band edges through the electrostatic potential in that middle. It and the interface energy are means of the cell's two interfaces. The interface energy is against the bulk semiconductor and the strained contact, whose strain energy is the learned potential's, at the chemical potentials given, which are in the middle of any range that is left free, and against the pure element for any added atoms. That with no reservoir has each cell at the potentials that favour it least, of those that the two crystals allow. A relaxation has settled once its forces are under 0.12 eV/Å and the next step promises under 0.03 eV, or once they are under 0.35 eV/Å and two steps have gained under 0.03 eV.", "check_against_measurements": {"summary": "This method failed its comparison with measurements on such contacts. Against published electron barriers of 28 contacts on ZnO and β-Ga₂O₃, it was 0.57 eV off (root mean square), and 0.28 eV too low on average. The difference between two contacts was 0.75 eV off, which is worse than the 0.25 eV of predicting none, as it makes barriers vary with the metal far more than measured ones do. Compounds and interface energies are unchecked. That comparison came before the search was made to favour stoichiometric faces, and a rerun of most of its cases was still worse than predicting none. The calculated gaps of ZnO and β-Ga₂O₃ are only 2.50 and 4.19 eV, against a measured 3.35 (as quoted in Allen's thesis, University of Canterbury, 2008) and 4.88 (as quoted by Mock et al., Physical Review B 96, 245205, 2017), so hole barriers are probably too low. So these values are this method's, and aren't known to be a real contact's.", "properties": {}}, "notes": ["every interface is clean and at 0 K; the search lets the outer 3 to 4 Å of each crystal mix, which for a reactive metal can take up most or all of the contact, as that may be only 11 Å thick", "the search is short and can miss the lowest arrangement, and the barriers have no image lowering or band bending", "the k-mesh is shifted to leave out the zone's centre, so states at a band's very edge aren't sampled; a negative barrier means that the Fermi level lies in the band, and its size is rough", "in choosing the cells, any more or less O than a stoichiometric face has was priced at whichever end of the semiconductor's range of chemical potentials favours it least"], "caution": "Some of these results are doubtful; see the notes after them.", "electron_barrier_eV": 0.16, "hole_barrier_eV": 4.02, "hse06_band_gap_eV": 4.19, "interface_energy_J_per_m2": -2.17, "interface_energy_with_no_reservoir_J_per_m2": -0.79, "values_are": "means over the cells", "cells_without_a_result": 0, "barrier_standard_error_eV": 0.27, "barrier_standard_error_is": "from the 0.27 eV by which such a contact's cells usually scatter", "chemical_potentials_against_the_elements_eV": {"Ga": -2.61, "O": -1.74, "Ti": -0.41, "Ni": -0.41}, "cells": [{"contact_face": "(001)", "contact_strains_percent": [0.0, -0.2], "area_angstrom2": 69.1, "formula": "Ga63Ni24O99Ti34", "electron_barrier_eV": 0.16, "hole_barrier_eV": 4.02, "interface_energy_J_per_m2": -2.17, "rough_electron_barriers_at_the_semiconductors_upper_and_lower_faces_from_the_field_in_its_middle_eV": [0.33, -0.01], "k_mesh": [6, 2, 1], "largest_force_eV_per_angstrom": 0.111, "relaxation_settled": true, "thickest_mixed_layer_angstrom": 3.4, "contact_atoms": 58, "contact_atoms_over_3.6_angstrom_from_the_semiconductors": 16, "structure_from_the_learned_potential": {"lattice_angstrom": [[5.808, 0.0, 0.0], [2.884, 11.902, 0.0], [-2.852, -4.159, 36.543]], "species": ["Ni", "Ni", "Ni", "Ni", "Ni", "Ni", "Ti", "Ti", "Ti", "Ti", "Ti", "Ti", "Ga", "Ga", "O", "O", "O", "Ti", "Ga", "Ti", "Ti", "O", "O", "Ti", "Ti", "O", "Ti", "O", "O", "O", "O", "Ga", "O", "O", "O", "Ga", "O", "Ga", "Ga", "Ga", "O", "O", "Ga", "O", "O", "O", "O", "Ga", "Ga", "Ga", "Ga", "Ga", "Ga", "O", "O", "O", "O", "O", "O", "Ga", "Ga", "Ga", "Ga", "O", "O", "O", "O", "O", "O", "Ga", "Ga", "Ga", "Ga", "O", "O", "O", "O", "O", "O", "Ga", "Ga", "Ga", "Ga", "O", "O", "O", "O", "O", "O", "Ga", "Ga", "Ga", "Ga", "O", "O", "O", "O", "O", "O", "Ga", "Ga", "Ga", "Ga", "O", "O", "O", "O", "O", "O", "Ga", "Ga", "Ga", "Ga", "O", "O", "O", "O", "O", "O", "Ga", "Ga", "Ga", "Ga", "O", "O", "O", "O", "O", "O", "Ga", "Ga", "Ga", "Ga", "O", "O", "O", "O", "O", "O", "Ga", "Ga", "Ga", "Ga", "O", "O", "O", "O", "O", "O", "Ga", "Ga", "O", "O", "O", "O", "O", "Ga", "O", "Ga", "O", "O", "Ga", "Ga", "Ga", "O", "Ga", "O", "O", "O", "O", "Ti", "Ti", "O", "O", "O", "Ga", "Ti", "O", "Ga", "Ti", "O", "Ti", "Ti", "O", "Ti", "Ti", "Ga", "Ti", "Ga", "Ti", "Ni", "Ni", "Ni", "Ni", "Ni", "Ni", "Ni", "Ni", "Ni", "Ni", "Ni", "Ni", "Ti", "Ti", "Ti", "Ti", "Ti", "Ti", "Ti", "Ti", "Ti", "Ti", "Ti", "Ti", "Ni", "Ni", "Ni", "Ni", "Ni", "Ni"], "cartesian_positions_angstrom": [[3.565, 4.021, -14.728], [6.448, 7.923, -14.652], [6.527, 4.026, -14.658], [3.766, 0.07, -14.553], [3.498, 11.9, -14.609], [3.675, 7.97, -14.538], [4.996, 5.909, -14.055], [5.01, 2.129, -14.01], [5.025, 10.032, -13.942], [2.086, 6.04, -13.866], [2.008, 2.015, -13.834], [7.885, 9.839, -13.702], [3.147, 3.979, -12.464], [3.297, 0.513, -12.313], [6.234, 9.843, -12.28], [5.896, 5.937, -12.185], [6.02, 2.07, -12.195], [6.129, 7.862, -12.158], [3.478, 8.217, -12.105], [0.335, 0.048, -12.132], [6.255, 4.045, -11.977], [4.361, 4.116, -10.848], [7.345, 11.896, -10.792], [7.477, 9.837, -10.708], [1.494, 1.91, -10.65], [4.37, 11.801, -10.58], [4.305, 5.972, -10.617], [6.942, 8.003, -10.466], [1.516, 3.847, -10.41], [2.958, 5.983, -9.267], [5.636, 6.009, -9.224], [4.417, 1.008, -9.183], [2.888, 2.04, -9.176], [6.022, 1.86, -9.134], [2.757, 9.942, -9.097], [4.38, 10.794, -9.068], [5.962, 9.864, -9.077], [2.866, 4.02, -9.04], [5.862, 7.894, -8.92], [5.753, 4.877, -7.707], [4.333, 0.049, -7.618], [4.154, 3.993, -7.635], [2.955, 7.002, -7.678], [4.515, 7.963, -7.586], [4.409, 11.847, -7.569], [1.526, 3.884, -7.627], [7.191, 7.994, -7.561], [7.347, 10.041, -7.536], [1.337, 1.857, -7.538], [4.359, 10.802, -6.042], [4.336, 1.08, -6.071], [2.979, 4.082, -6.037], [5.728, 7.805, -6.009], [2.751, 9.928, -6.071], [5.935, 1.978, -6.076], [5.945, 9.818, -6.094], [2.753, 2.077, -6.12], [2.862, 6.009, -6.125], [5.84, 5.877, -6.14], [5.802, 4.873, -4.557], [2.89, 7.029, -4.557], [7.328, 10.013, -4.557], [1.364, 1.888, -4.557], [4.192, 3.996, -4.557], [4.5, 7.906, -4.557], [1.58, 3.888, -4.557], [7.111, 8.013, -4.557], [4.309, 0.045, -4.557], [4.382, 11.857, -4.557], [4.339, 10.824, -3.038], [4.352, 1.078, -3.038], [2.982, 4.062, -3.038], [5.709, 7.839, -3.038], [2.729, 9.947, -3.038], [5.962, 1.955, -3.038], [5.926, 9.839, -3.038], [2.766, 2.062, -3.038], [2.847, 5.996, -3.038], [5.844, 5.906, -3.038], [5.802, 4.873, -1.519], [2.89, 7.029, -1.519], [7.328, 10.013, -1.519], [1.364, 1.888, -1.519], [4.192, 3.996, -1.519], [4.5, 7.906, -1.519], [1.58, 3.888, -1.519], [7.111, 8.013, -1.519], [4.309, 0.045, -1.519], [4.382, 11.857, -1.519], [4.339, 10.824, 0.0], [4.352, 1.078, 0.0], [2.982, 4.062, 0.0], [5.709, 7.839, 0.0], [2.729, 9.947, 0.0], [5.962, 1.955, 0.0], [5.926, 9.839, 0.0], [2.766, 2.062, 0.0], [2.847, 5.996, 0.0], [5.844, 5.906, 0.0], [5.802, 4.873, 1.519], [2.89, 7.029, 1.519], [7.328, 10.013, 1.519], [1.364, 1.888, 1.519], [4.192, 3.996, 1.519], [4.5, 7.906, 1.519], [1.58, 3.888, 1.519], [7.111, 8.013, 1.519], [4.309, 0.045, 1.519], [4.382, 11.857, 1.519], [4.339, 10.824, 3.038], [4.352, 1.078, 3.038], [2.982, 4.062, 3.038], [5.709, 7.839, 3.038], [2.729, 9.947, 3.038], [5.962, 1.955, 3.038], [5.926, 9.839, 3.038], [2.766, 2.062, 3.038], [2.847, 5.996, 3.038], [5.844, 5.906, 3.038], [5.802, 4.873, 4.557], [2.89, 7.029, 4.557], [7.328, 10.013, 4.557], [1.364, 1.888, 4.557], [4.192, 3.996, 4.557], [4.5, 7.906, 4.557], [1.58, 3.888, 4.557], [7.111, 8.013, 4.557], [4.309, 0.045, 4.557], [4.382, 11.857, 4.557], [4.339, 10.827, 6.071], [4.345, 1.053, 6.099], [2.979, 4.056, 6.03], [5.712, 7.848, 6.046], [2.727, 9.95, 6.103], [5.954, 1.939, 6.097], [5.931, 9.846, 6.116], [2.76, 2.043, 6.103], [2.852, 5.999, 6.092], [5.857, 5.917, 6.084], [1.369, 1.841, 7.564], [7.324, 10.048, 7.589], [5.798, 4.854, 7.564], [2.908, 7.048, 7.588], [1.569, 3.862, 7.59], [4.198, 3.96, 7.559], [7.131, 8.035, 7.632], [4.508, 7.948, 7.612], [4.389, 11.817, 7.635], [4.309, 0.075, 7.691], [2.953, 4.057, 8.999], [5.757, 7.825, 9.065], [5.806, 5.892, 9.1], [2.835, 5.984, 9.106], [2.77, 2.03, 9.137], [2.681, 10.008, 9.166], [6.015, 1.913, 9.162], [4.332, 10.799, 9.17], [5.932, 9.843, 9.202], [4.38, 1.098, 9.244], [1.519, 3.903, 10.53], [4.165, 3.882, 10.526], [5.728, 4.82, 10.579], [1.459, 1.756, 10.588], [7.298, 10.205, 10.623], [4.435, 7.812, 10.63], [2.794, 6.97, 10.648], [7.038, 7.934, 10.668], [4.464, 11.774, 10.725], [4.424, 0.3, 10.953], [2.918, 9.821, 11.993], [2.797, 3.787, 12.025], [5.569, 7.864, 12.12], [2.906, 5.823, 12.13], [5.953, 9.823, 12.133], [5.834, 5.827, 12.166], [4.455, 11.023, 12.499], [4.522, 1.437, 12.671], [4.392, 3.422, 13.096], [1.525, 1.797, 13.32], [7.595, 9.704, 13.416], [7.037, 7.802, 13.451], [4.373, 5.49, 13.551], [1.533, 5.774, 13.631], [7.374, 11.643, 13.636], [3.326, 11.793, 14.88], [3.37, 3.435, 14.93], [3.707, 7.79, 15.022], [6.272, 11.824, 15.26], [6.402, 3.891, 15.376], [6.48, 7.796, 15.406], [4.902, 9.814, 15.669], [2.491, 5.768, 15.771], [5.047, 5.79, 15.807], [1.82, 1.798, 15.768], [8.061, 9.681, 15.81], [5.011, 1.823, 15.798], [2.185, 3.818, 17.309], [4.822, 3.818, 17.31], [4.91, 7.779, 17.316], [4.744, 11.75, 17.277], [2.21, 7.732, 17.384], [7.925, 11.727, 17.233], [3.601, 5.782, 18.051], [6.514, 5.767, 17.87], [6.418, 9.814, 17.762], [3.477, 1.751, 17.815], [3.531, 9.741, 17.954], [0.573, 1.957, 17.909], [2.154, 3.827, 19.875], [5.075, 3.817, 19.892], [5.053, 7.826, 19.836], [5.035, 11.731, 19.821], [2.164, 7.744, 19.927], [7.949, 11.757, 19.784], [3.676, 5.813, 20.552], [6.464, 5.783, 20.437], [6.533, 9.76, 20.398], [3.641, 1.814, 20.374], [3.528, 9.75, 20.458], [0.672, 1.867, 20.437]]}, "structure_relaxed_in_r2scan": {"lattice_angstrom": [[5.808, 0.0, 0.0], [2.884, 11.902, 0.0], [-2.748, -4.135, 36.497]], "species": ["Ni", "Ni", "Ni", "Ni", "Ni", "Ni", "Ti", "Ti", "Ti", "Ti", "Ti", "Ti", "Ga", "Ga", "O", "O", "O", "Ti", "Ga", "Ti", "Ti", "O", "O", "Ti", "Ti", "O", "Ti", "O", "O", "O", "O", "Ga", "O", "O", "O", "Ga", "O", "Ga", "Ga", "Ga", "O", "O", "Ga", "O", "O", "O", "O", "Ga", "Ga", "Ga", "Ga", "Ga", "Ga", "O", "O", "O", "O", "O", "O", "Ga", "Ga", "Ga", "Ga", "O", "O", "O", "O", "O", "O", "Ga", "Ga", "Ga", "Ga", "O", "O", "O", "O", "O", "O", "Ga", "Ga", "Ga", "Ga", "O", "O", "O", "O", "O", "O", "Ga", "Ga", "Ga", "Ga", "O", "O", "O", "O", "O", "O", "Ga", "Ga", "Ga", "Ga", "O", "O", "O", "O", "O", "O", "Ga", "Ga", "Ga", "Ga", "O", "O", "O", "O", "O", "O", "Ga", "Ga", "Ga", "Ga", "O", "O", "O", "O", "O", "O", "Ga", "Ga", "Ga", "Ga", "O", "O", "O", "O", "O", "O", "Ga", "Ga", "Ga", "Ga", "O", "O", "O", "O", "O", "O", "Ga", "Ga", "O", "O", "O", "O", "O", "Ga", "O", "Ga", "O", "O", "Ga", "Ga", "Ga", "O", "Ga", "O", "O", "O", "O", "Ti", "Ti", "O", "O", "O", "Ga", "Ti", "O", "Ga", "Ti", "O", "Ti", "Ti", "O", "Ti", "Ti", "Ga", "Ti", "Ga", "Ti", "Ni", "Ni", "Ni", "Ni", "Ni", "Ni", "Ni", "Ni", "Ni", "Ni", "Ni", "Ni", "Ti", "Ti", "Ti", "Ti", "Ti", "Ti", "Ti", "Ti", "Ti", "Ti", "Ti", "Ti", "Ni", "Ni", "Ni", "Ni", "Ni", "Ni"], "cartesian_positions_angstrom": [[3.417, 4.021, -14.674], [6.329, 7.891, -14.629], [6.432, 4.013, -14.645], [3.633, 0.058, -14.54], [3.464, 11.839, -14.571], [3.557, 7.945, -14.568], [4.866, 5.89, -13.98], [4.925, 2.125, -13.945], [4.942, 9.962, -13.829], [1.938, 5.994, -13.693], [1.904, 2.017, -13.739], [7.808, 9.83, -13.71], [3.121, 3.921, -12.364], [3.258, 0.491, -12.263], [6.254, 9.844, -12.258], [5.922, 5.938, -12.164], [5.981, 2.061, -12.198], [6.086, 7.871, -12.131], [3.369, 8.009, -12.154], [0.275, 0.077, -12.129], [6.22, 4.02, -11.93], [4.282, 4.062, -10.744], [7.343, 11.901, -10.755], [7.542, 9.821, -10.708], [1.446, 1.933, -10.651], [4.398, 11.796, -10.595], [4.34, 5.961, -10.636], [6.918, 8.031, -10.439], [1.495, 3.872, -10.35], [2.995, 5.981, -9.237], [5.666, 6.038, -9.182], [4.391, 1.01, -9.173], [2.852, 2.03, -9.11], [5.992, 1.864, -9.104], [2.799, 9.93, -9.07], [4.406, 10.816, -9.078], [5.979, 9.871, -9.018], [2.918, 4.023, -9.079], [5.875, 7.903, -8.905], [5.782, 4.891, -7.715], [4.341, 0.043, -7.6], [4.183, 3.995, -7.615], [2.968, 6.992, -7.688], [4.524, 7.962, -7.555], [4.412, 11.859, -7.558], [1.557, 3.895, -7.589], [7.204, 7.996, -7.524], [7.375, 10.039, -7.555], [1.354, 1.872, -7.569], [4.368, 10.808, -6.06], [4.349, 1.083, -6.084], [2.985, 4.08, -6.075], [5.732, 7.808, -6.029], [2.753, 9.949, -6.047], [5.958, 1.96, -6.064], [5.953, 9.826, -6.055], [2.765, 2.073, -6.081], [2.874, 6.011, -6.108], [5.844, 5.879, -6.118], [5.802, 4.873, -4.557], [2.89, 7.029, -4.557], [7.328, 10.013, -4.557], [1.364, 1.888, -4.557], [4.192, 3.996, -4.557], [4.5, 7.906, -4.557], [1.58, 3.888, -4.557], [7.111, 8.013, -4.557], [4.309, 0.045, -4.557], [4.382, 11.857, -4.557], [4.339, 10.824, -3.038], [4.352, 1.078, -3.038], [2.982, 4.062, -3.038], [5.709, 7.839, -3.038], [2.729, 9.947, -3.038], [5.962, 1.955, -3.038], [5.926, 9.839, -3.038], [2.766, 2.062, -3.038], [2.847, 5.996, -3.038], [5.844, 5.906, -3.038], [5.802, 4.873, -1.519], [2.89, 7.029, -1.519], [7.328, 10.013, -1.519], [1.364, 1.888, -1.519], [4.192, 3.996, -1.519], [4.5, 7.906, -1.519], [1.58, 3.888, -1.519], [7.111, 8.013, -1.519], [4.309, 0.045, -1.519], [4.382, 11.857, -1.519], [4.339, 10.824, 0.0], [4.352, 1.078, 0.0], [2.982, 4.062, 0.0], [5.709, 7.839, 0.0], [2.729, 9.947, 0.0], [5.962, 1.955, 0.0], [5.926, 9.839, 0.0], [2.766, 2.062, 0.0], [2.847, 5.996, 0.0], [5.844, 5.906, 0.0], [5.802, 4.873, 1.519], [2.89, 7.029, 1.519], [7.328, 10.013, 1.519], [1.364, 1.888, 1.519], [4.192, 3.996, 1.519], [4.5, 7.906, 1.519], [1.58, 3.888, 1.519], [7.111, 8.013, 1.519], [4.309, 0.045, 1.519], [4.382, 11.857, 1.519], [4.339, 10.824, 3.038], [4.352, 1.078, 3.038], [2.982, 4.062, 3.038], [5.709, 7.839, 3.038], [2.729, 9.947, 3.038], [5.962, 1.955, 3.038], [5.926, 9.839, 3.038], [2.766, 2.062, 3.038], [2.847, 5.996, 3.038], [5.844, 5.906, 3.038], [5.802, 4.873, 4.557], [2.89, 7.029, 4.557], [7.328, 10.013, 4.557], [1.364, 1.888, 4.557], [4.192, 3.996, 4.557], [4.5, 7.906, 4.557], [1.58, 3.888, 4.557], [7.111, 8.013, 4.557], [4.309, 0.045, 4.557], [4.382, 11.857, 4.557], [4.339, 10.827, 6.086], [4.354, 1.053, 6.119], [2.979, 4.051, 6.055], [5.717, 7.852, 6.075], [2.722, 9.963, 6.081], [5.971, 1.923, 6.088], [5.933, 9.852, 6.074], [2.768, 2.04, 6.065], [2.858, 5.998, 6.076], [5.853, 5.917, 6.064], [1.382, 1.84, 7.6], [7.325, 10.043, 7.604], [5.81, 4.861, 7.564], [2.912, 7.049, 7.588], [1.582, 3.866, 7.553], [4.208, 3.971, 7.54], [7.128, 8.029, 7.588], [4.515, 7.942, 7.595], [4.395, 11.817, 7.627], [4.326, 0.071, 7.683], [2.97, 4.06, 9.014], [5.753, 7.83, 9.1], [5.817, 5.9, 9.072], [2.853, 5.99, 9.081], [2.801, 2.032, 9.09], [2.699, 9.996, 9.138], [6.043, 1.899, 9.17], [4.345, 10.798, 9.178], [5.946, 9.843, 9.144], [4.404, 1.082, 9.269], [1.564, 3.952, 10.464], [4.2, 3.897, 10.495], [5.763, 4.829, 10.565], [1.506, 1.757, 10.632], [7.33, 10.184, 10.638], [4.456, 7.806, 10.598], [2.809, 6.985, 10.639], [7.052, 7.939, 10.622], [4.49, 11.766, 10.708], [4.445, 0.258, 10.932], [2.977, 9.793, 11.966], [2.838, 3.823, 11.995], [5.551, 7.859, 12.168], [2.877, 5.848, 12.122], [6.008, 9.828, 12.102], [5.828, 5.788, 12.164], [4.491, 11.013, 12.492], [4.548, 1.46, 12.712], [4.388, 3.409, 13.069], [1.504, 1.835, 13.288], [7.652, 9.665, 13.416], [7.035, 7.778, 13.429], [4.385, 5.521, 13.539], [1.495, 5.714, 13.641], [7.436, 11.602, 13.6], [3.262, 11.808, 14.867], [3.293, 3.388, 14.831], [3.614, 7.783, 15.136], [6.212, 11.892, 15.121], [6.327, 3.906, 15.4], [6.392, 7.766, 15.329], [4.862, 9.811, 15.648], [2.47, 5.739, 15.744], [4.936, 5.786, 15.831], [1.734, 1.793, 15.765], [7.972, 9.674, 15.801], [4.94, 1.834, 15.784], [2.173, 3.809, 17.297], [4.709, 3.817, 17.324], [4.946, 7.779, 17.338], [4.693, 11.748, 17.251], [2.099, 7.726, 17.371], [7.9, 11.726, 17.218], [3.54, 5.838, 18.061], [6.494, 5.725, 17.814], [6.386, 9.843, 17.744], [3.442, 1.713, 17.807], [3.516, 9.713, 17.914], [0.513, 1.978, 17.875], [2.162, 3.779, 19.816], [5.06, 3.845, 19.865], [5.085, 7.781, 19.863], [5.02, 11.754, 19.814], [2.164, 7.794, 19.908], [7.949, 11.73, 19.761], [3.633, 5.807, 20.535], [6.542, 5.777, 20.4], [6.519, 9.763, 20.372], [3.652, 1.814, 20.352], [3.581, 9.769, 20.441], [0.639, 1.858, 20.412]]}}], "notes_on_the_results": {"notes": ["in cell 1 one or more of the contact's atoms have at least four O neighbours, as in their oxide, which the mixed layer's thickness can miss; the barrier is that of this reacted interface", "at electron barriers under 0.31 eV the Fermi level is inside r²SCAN's own conduction band, whose electrons may hold the barrier up", "in its cell the two crystals have mixed, so the interface isn't abrupt: the barrier there is that of the mixed layer found, and not of the contact's own crystal and face, and the interface energy includes the heat of that reaction, as far as this thin cell and short search let it go", "the search could add or remove atoms at the chemical potentials given, as if from a reservoir, and the interface energy includes what that gained; had the two crystals been their only source, with pure elements left over, the same cells would give −0.79 J/m², or less if those elements reacted in turn", "the valence edge is the highest level on the k-mesh, without spin–orbit coupling, so the gap and the hole barrier may be a little over this method's converged values"]}, "run_times": ["structure search with the learned potential PET-MAD, 2 runs (220 to 225 atoms): 890 to 930 s each on 16 vCPUs (AMD EPYC).", "r²SCAN relaxation (220 atoms): 370 s on 16 vCPUs (AMD EPYC).", "r²SCAN single point (220 atoms): 1,574 s on 16 vCPUs (Intel Xeon)."]}